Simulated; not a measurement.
{"formula": "Ba7Pd2In2", "space_group": "Cmmm", "property": "orbital make-up of the electronic states", "method": {"name": "r²SCAN, with Löwdin's projections of the states", "program": "our DFT code", "known_error": "In our tests on 61 crystals, our DFT code and VASP agreed within 0.05 eV on a centre and 1 point on a share nine times in ten, but another choice of orbitals often changes a share by 10 to 60% of itself, and typically moves a centre by 0.1 eV, or by 0.3 for an early metal's d and 0.7 for a metal's p."}, "notes": ["Our DFT code projects the states on free atoms' orbitals, made orthogonal by Löwdin's method, and our own script averages over energy, so counts and shares are approximate.", "A shell's centre is the mean energy of the middle 80% of its filled states, over all its element's atoms, and its marks are the means around their 10% and 90% points. Its count includes its share of the bonds, so a formally empty shell has one too.", "Energies are from the Fermi level, and states are counted down to −12 eV, or −17 for Ba 5p, In 5s and In 5p. A shell may have gaps between its marks, so its centre is a mean and needn't be a level. Weight in a distant band can pull a mark far out, and the centre too.", "Densities of states are of both spins, and are converged to about 5%, except beside narrow peaks and in dips. Those at the Fermi level are averaged over about 0.1 eV, so beside a steep edge they take in its tail.", "The rest of the states lies in shells that aren't named, such as most elements' outer s, or in no orbital, as between the atoms. Most metals' empty p shells aren't projected on, so their neighbours' counts and shares take in part of that weight.", "The empty d shell of Ba is projected on for the shares, and not for the counts.", "The d shell of Ba is wide enough to take in part of the neighbours' states, so its weight at the Fermi level can be too high.", "These states are calculated without spin–orbit coupling, which would split Ba 5p and In 5p."], "values": {"filled_shells": {"Ba 5p": {"electrons_per_atom": 6.0, "centre_eV": -14.45, "lower_mark_eV": -14.9, "upper_mark_eV": -14.1}, "Pd 4d": {"electrons_per_atom": 9.7, "centre_eV": -3.01, "lower_mark_eV": -3.2, "upper_mark_eV": -2.9}, "In 5s": {"electrons_per_atom": 1.6, "centre_eV": -5.03, "lower_mark_eV": -5.9, "upper_mark_eV": -3.1}, "In 5p": {"electrons_per_atom": 3.0, "centre_eV": -1.06, "lower_mark_eV": -4.2, "upper_mark_eV": -0.2}}, "states_at_the_fermi_level_per_eV_per_atom": 0.9, "mean_states_per_eV_per_atom_in_ranges_from_the_fermi_level": {"−1.5 to 0 eV": 0.72, "−0.3 to 0 eV": 0.81, "0 to 0.3 eV": 0.99, "0 to 1.5 eV": 1.06}, "shares_at_the_fermi_level_percent": {"Ba 5d": 65, "In 5p": 16, "Pd 4d": 1, "In 5s": 1, "the rest": 17}, "states_at_the_fermi_level_per_eV_per_atom_of_its_element": {"Ba 5d": 0.92, "Pd 4d": 0.071, "In 5s": 0.041, "In 5p": 0.78}}, "structure": {"cell": {"a": 9.105, "b": 12.792, "c": 8.003}, "sites": [["Ba", "2a", 0, 0, 0], ["Ba", "4l", 0, 0.5, 0.2511], ["Ba", "8m", 0.25, 0.25, 0.2594], ["Pd", "4i", 0, 0.2951, 0], ["In", "4h", 0.1593, 0, 0.5]], "relaxed_in": "r²SCAN", "starting_structure": "a calculated one from the Alexandria database"}, "ground_state": {"method": "r²SCAN", "program": "our DFT code", "energy_above_hull_meV_per_atom": 79, "magnetic_order": "none"}, "notes_on_the_results": {"notes": ["Within 1.5 eV of the Fermi level the density of states, per eV and atom and averaged over about 0.1 eV, is highest (1.68) at the upper end of that range. Within 1.5 eV of the Fermi level it is lowest (0.24) at the lower end of that range."]}, "run_times": {"this_property": ["Our DFT code, r²SCAN single point with density of states, 2 runs (11 atoms, 5×5×5 k-mesh, 648-point k-mesh for the density of states): 30 to 50 s each on 16 vCPUs.", "Of these, the runs added for the analysis of the shells (methods run: r²SCAN) used 8.0 vCPU-minutes.", "Of these, the runs added for the analysis of the Fermi level (methods run: r²SCAN) used 13 vCPU-minutes.", "A calculation may also rest on runs that weren't added for it."]}}